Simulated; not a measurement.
{"formula": "Li4SnS4", "space_group": "Pnma", "property": "infrared spectrum", "method": {"name": "r²SCAN, from the harmonic vibrations at Γ and the Born charges", "program": "dft", "known_error": "In our tests of r²SCAN on 200 measured infrared and Raman lines of 41 crystals, half of the frequencies were within 1.6% and nine in ten within 7%, soft ones worst, but no intensity was compared with a measurement."}, "notes": ["By symmetry, the optical modes are 14Ag + 10B1g + 14B2g + 10B3g, seen in Raman spectra alone; 16B1u + 12B2u + 16B3u, seen in infrared spectra alone; and 13Au, seen in neither.", "Only a few kinds of bond are examined in naming a mode's motion, so it may also stretch others.", "The lines are at their harmonic, transverse frequencies. Stability away from Γ wasn't calculated. Intensities are areas, averaged over directions and for a mole of the formula as it's written. A relative one has the largest as 100, and is null where symmetry forbids the line. Brackets give the direction of the field that is absorbed. Only the main shares of the kinetic energy are given.", "The values leave out spin–orbit coupling.", "The remaining notes are on the crystal's structure and ground state.", "The gap in r²SCAN is typically 20 to 30% too narrow, by our tests."], "caution": "The crystal's structure or ground state is in some doubt; see the notes after the results.", "values": {"infrared_active_lines": 44, "strongest_line_cm-1": 365, "its_intensity_km_per_mol": 454, "total_intensity_km_per_mol": 3455, "highest_polar_longitudinal_frequency_cm-1": 475, "lines": [{"frequency_cm-1": 35, "symmetry": "Au", "relative_intensity": null, "raman_active": false, "kinetic_energy": "Sn 49%, S 43%", "motion": "shifts SnS₄ groups"}, {"frequency_cm-1": 46, "symmetry": "B3u (∥ a)", "relative_intensity": 0, "raman_active": false, "kinetic_energy": "Sn 51%, S 41%", "motion": "shifts SnS₄ groups"}, {"frequency_cm-1": 63, "symmetry": "B2g", "relative_intensity": null, "raman_active": true, "kinetic_energy": "Sn 63%, S 33%", "motion": "shifts SnS₄ groups"}, {"frequency_cm-1": 65, "symmetry": "B3g", "relative_intensity": null, "raman_active": true, "kinetic_energy": "Sn 57%, S 36%", "motion": "shifts SnS₄ groups"}, {"frequency_cm-1": 65, "symmetry": "B2u (∥ b)", "relative_intensity": 10, "raman_active": false, "kinetic_energy": "Li 77%"}, {"frequency_cm-1": 67, "symmetry": "B1g", "relative_intensity": null, "raman_active": true, "kinetic_energy": "Sn 63%, S 33%", "motion": "shifts SnS₄ groups"}, {"frequency_cm-1": 67, "symmetry": "Au", "relative_intensity": null, "raman_active": false, "kinetic_energy": "Li 82%"}, {"frequency_cm-1": 72, "symmetry": "Ag", "relative_intensity": null, "raman_active": true, "kinetic_energy": "Sn 65%, S 31%", "motion": "shifts SnS₄ groups"}, {"frequency_cm-1": 74, "symmetry": "B1u (∥ c)", "relative_intensity": 6, "raman_active": false, "kinetic_energy": "Sn 63%, S 28%", "motion": "shifts SnS₄ groups"}, {"frequency_cm-1": 78, "symmetry": "Ag", "relative_intensity": null, "raman_active": true, "kinetic_energy": "Sn 54%, S 42%", "motion": "shifts SnS₄ groups"}, {"frequency_cm-1": 89, "symmetry": "B2g", "relative_intensity": null, "raman_active": true, "kinetic_energy": "Sn 71%, S 28%", "motion": "shifts SnS₄ groups"}, {"frequency_cm-1": 98, "symmetry": "B3g", "relative_intensity": null, "raman_active": true, "kinetic_energy": "S 73%, Li 16%", "motion": "turns SnS₄ groups"}, {"frequency_cm-1": 100, "symmetry": "B1g", "relative_intensity": null, "raman_active": true, "kinetic_energy": "S 78%, Li 21%", "motion": "turns SnS₄ groups"}, {"frequency_cm-1": 111, "symmetry": "B1u (∥ c)", "relative_intensity": 18, "raman_active": false, "kinetic_energy": "Li 64%, S 24%"}, {"frequency_cm-1": 112, "symmetry": "B3u (∥ a)", "relative_intensity": 0, "raman_active": false, "kinetic_energy": "Li 72%, S 22%"}, {"frequency_cm-1": 115, "symmetry": "Ag", "relative_intensity": null, "raman_active": true, "kinetic_energy": "S 74%, Sn 17%", "motion": "turns SnS₄ groups"}, {"frequency_cm-1": 123, "symmetry": "B3g", "relative_intensity": null, "raman_active": true, "kinetic_energy": "S 86%", "motion": "turns SnS₄ groups"}, {"frequency_cm-1": 124, "symmetry": "B2g", "relative_intensity": null, "raman_active": true, "kinetic_energy": "S 85%", "motion": "turns SnS₄ groups"}, {"frequency_cm-1": 124, "symmetry": "Au", "relative_intensity": null, "raman_active": false, "kinetic_energy": "S 66%, Li 26%"}, {"frequency_cm-1": 129, "symmetry": "B2u (∥ b)", "relative_intensity": 0, "raman_active": false, "kinetic_energy": "S 71%, Li 18%", "motion": "turns SnS₄ groups"}, {"frequency_cm-1": 138, "symmetry": "B2u (∥ b)", "relative_intensity": 5, "raman_active": false, "kinetic_energy": "S 53%, Li 41%"}, {"frequency_cm-1": 139, "symmetry": "Ag", "relative_intensity": null, "raman_active": true, "kinetic_energy": "S 79%, Li 15%", "motion": "bends SnS₄ groups"}, {"frequency_cm-1": 139, "symmetry": "B1u (∥ c)", "relative_intensity": 10, "raman_active": false, "kinetic_energy": "S 67%, Li 33%"}, {"frequency_cm-1": 140, "symmetry": "B1g", "relative_intensity": null, "raman_active": true, "kinetic_energy": "S 79%", "motion": "turns SnS₄ groups"}, {"frequency_cm-1": 141, "symmetry": "Au", "relative_intensity": null, "raman_active": false, "kinetic_energy": "S 75%, Li 17%", "motion": "turns SnS₄ groups"}, {"frequency_cm-1": 147, "symmetry": "B3u (∥ a)", "relative_intensity": 0, "raman_active": false, "kinetic_energy": "S 52%, Li 26%, Sn 22%", "motion": "bends SnS₄ groups"}, {"frequency_cm-1": 148, "symmetry": "B2g", "relative_intensity": null, "raman_active": true, "kinetic_energy": "S 84%", "motion": "bends SnS₄ groups"}, {"frequency_cm-1": 151, "symmetry": "Au", "relative_intensity": null, "raman_active": false, "kinetic_energy": "S 61%, Li 33%"}, {"frequency_cm-1": 154, "symmetry": "B1u (∥ c)", "relative_intensity": 25, "raman_active": false, "kinetic_energy": "S 50%, Sn 30%, Li 20%", "motion": "bends SnS₄ groups"}, {"frequency_cm-1": 156, "symmetry": "B3u (∥ a)", "relative_intensity": 0, "raman_active": false, "kinetic_energy": "S 47%, Sn 27%, Li 26%"}, {"frequency_cm-1": 157, "symmetry": "B1g", "relative_intensity": null, "raman_active": true, "kinetic_energy": "S 84%, Li 16%"}, {"frequency_cm-1": 168, "symmetry": "B2u (∥ b)", "relative_intensity": 10, "raman_active": false, "kinetic_energy": "S 71%, Li 22%", "motion": "bends SnS₄ groups"}, {"frequency_cm-1": 171, "symmetry": "B3g", "relative_intensity": null, "raman_active": true, "kinetic_energy": "S 78%, Li 16%", "motion": "bends SnS₄ groups"}, {"frequency_cm-1": 171, "symmetry": "B2g", "relative_intensity": null, "raman_active": true, "kinetic_energy": "S 75%", "motion": "bends SnS₄ groups"}, {"frequency_cm-1": 174, "symmetry": "B3u (∥ a)", "relative_intensity": 5, "raman_active": false, "kinetic_energy": "S 76%, Li 16%"}, {"frequency_cm-1": 174, "symmetry": "B1u (∥ c)", "relative_intensity": 1, "raman_active": false, "kinetic_energy": "S 76%, Li 20%", "motion": "bends SnS₄ groups"}, {"frequency_cm-1": 178, "symmetry": "B1u (∥ c)", "relative_intensity": 5, "raman_active": false, "kinetic_energy": "S 78%, Li 18%", "motion": "bends SnS₄ groups"}, {"frequency_cm-1": 182, "symmetry": "Ag", "relative_intensity": null, "raman_active": true, "kinetic_energy": "S 74%", "motion": "bends SnS₄ groups"}, {"frequency_cm-1": 189, "symmetry": "B3u (∥ a)", "relative_intensity": 0, "raman_active": false, "kinetic_energy": "S 87%", "motion": "bends SnS₄ groups"}, {"frequency_cm-1": 195, "symmetry": "Ag", "relative_intensity": null, "raman_active": true, "kinetic_energy": "S 86%", "motion": "bends SnS₄ groups"}, {"frequency_cm-1": 198, "symmetry": "B2g", "relative_intensity": null, "raman_active": true, "kinetic_energy": "S 85%", "motion": "bends SnS₄ groups"}, {"frequency_cm-1": 200, "symmetry": "B2u (∥ b)", "relative_intensity": 3, "raman_active": false, "kinetic_energy": "S 87%", "motion": "turns SnS₄ groups"}, {"frequency_cm-1": 201, "symmetry": "B1g", "relative_intensity": null, "raman_active": true, "kinetic_energy": "S 60%, Li 40%"}, {"frequency_cm-1": 201, "symmetry": "Au", "relative_intensity": null, "raman_active": false, "kinetic_energy": "S 70%, Li 29%"}, {"frequency_cm-1": 222, "symmetry": "B1u (∥ c)", "relative_intensity": 0, "raman_active": false, "kinetic_energy": "Li 79%, S 21%"}, {"frequency_cm-1": 223, "symmetry": "B3g", "relative_intensity": null, "raman_active": true, "kinetic_energy": "S 74%, Li 25%"}, {"frequency_cm-1": 227, "symmetry": "Au", "relative_intensity": null, "raman_active": false, "kinetic_energy": "Li 71%, S 28%"}, {"frequency_cm-1": 230, "symmetry": "B3u (∥ a)", "relative_intensity": 14, "raman_active": false, "kinetic_energy": "Li 78%, S 22%"}, {"frequency_cm-1": 235, "symmetry": "B2u (∥ b)", "relative_intensity": 1, "raman_active": false, "kinetic_energy": "Li 83%"}, {"frequency_cm-1": 236, "symmetry": "B2g", "relative_intensity": null, "raman_active": true, "kinetic_energy": "Li 83%, S 16%"}, {"frequency_cm-1": 236, "symmetry": "Ag", "relative_intensity": null, "raman_active": true, "kinetic_energy": "Li 89%"}, {"frequency_cm-1": 237, "symmetry": "Au", "relative_intensity": null, "raman_active": false, "kinetic_energy": "Li 73%, S 27%"}, {"frequency_cm-1": 239, "symmetry": "B2u (∥ b)", "relative_intensity": 10, "raman_active": false, "kinetic_energy": "Li 77%, S 23%"}, {"frequency_cm-1": 246, "symmetry": "B1u (∥ c)", "relative_intensity": 59, "raman_active": false, "kinetic_energy": "Li 79%, S 19%"}, {"frequency_cm-1": 246, "symmetry": "B3g", "relative_intensity": null, "raman_active": true, "kinetic_energy": "Li 59%, S 39%"}, {"frequency_cm-1": 247, "symmetry": "B3u (∥ a)", "relative_intensity": 25, "raman_active": false, "kinetic_energy": "Li 82%, S 18%"}, {"frequency_cm-1": 248, "symmetry": "B1g", "relative_intensity": null, "raman_active": true, "kinetic_energy": "S 49%, Li 49%"}, {"frequency_cm-1": 253, "symmetry": "Ag", "relative_intensity": null, "raman_active": true, "kinetic_energy": "Li 82%, S 17%"}, {"frequency_cm-1": 261, "symmetry": "B1u (∥ c)", "relative_intensity": 0, "raman_active": false, "kinetic_energy": "Li 77%, S 22%"}, {"frequency_cm-1": 261, "symmetry": "B3u (∥ a)", "relative_intensity": 25, "raman_active": false, "kinetic_energy": "Li 82%, S 16%"}, {"frequency_cm-1": 263, "symmetry": "B2u (∥ b)", "relative_intensity": 47, "raman_active": false, "kinetic_energy": "Li 88%"}, {"frequency_cm-1": 269, "symmetry": "Au", "relative_intensity": null, "raman_active": false, "kinetic_energy": "Li 90%"}, {"frequency_cm-1": 270, "symmetry": "B2g", "relative_intensity": null, "raman_active": true, "kinetic_energy": "Li 85%"}, {"frequency_cm-1": 303, "symmetry": "B3u (∥ a)", "relative_intensity": 19, "raman_active": false, "kinetic_energy": "Li 78%, S 22%"}, {"frequency_cm-1": 304, "symmetry": "B1u (∥ c)", "relative_intensity": 63, "raman_active": false, "kinetic_energy": "Li 86%"}, {"frequency_cm-1": 321, "symmetry": "Ag", "relative_intensity": null, "raman_active": true, "kinetic_energy": "Li 64%, S 31%"}, {"frequency_cm-1": 323, "symmetry": "B1g", "relative_intensity": null, "raman_active": true, "kinetic_energy": "Li 79%, S 21%"}, {"frequency_cm-1": 324, "symmetry": "B3g", "relative_intensity": null, "raman_active": true, "kinetic_energy": "Li 81%, S 19%"}, {"frequency_cm-1": 328, "symmetry": "B2g", "relative_intensity": null, "raman_active": true, "kinetic_energy": "S 52%, Li 41%"}, {"frequency_cm-1": 329, "symmetry": "B2u (∥ b)", "relative_intensity": 24, "raman_active": false, "kinetic_energy": "Li 82%, S 17%"}, {"frequency_cm-1": 329, "symmetry": "Au", "relative_intensity": null, "raman_active": false, "kinetic_energy": "Li 78%, S 22%"}, {"frequency_cm-1": 330, "symmetry": "B3u (∥ a)", "relative_intensity": 0, "raman_active": false, "kinetic_energy": "Li 57%, S 43%"}, {"frequency_cm-1": 331, "symmetry": "B1u (∥ c)", "relative_intensity": 35, "raman_active": false, "kinetic_energy": "S 56%, Li 44%"}, {"frequency_cm-1": 334, "symmetry": "Ag", "relative_intensity": null, "raman_active": true, "kinetic_energy": "S 60%, Li 28%", "motion": "stretches Sn–S antisymmetrically"}, {"frequency_cm-1": 335, "symmetry": "B2g", "relative_intensity": null, "raman_active": true, "kinetic_energy": "Li 49%, S 43%"}, {"frequency_cm-1": 340, "symmetry": "B2g", "relative_intensity": null, "raman_active": true, "kinetic_energy": "S 85%", "motion": "stretches Sn–S symmetrically"}, {"frequency_cm-1": 340, "symmetry": "B3u (∥ a)", "relative_intensity": 40, "raman_active": false, "kinetic_energy": "S 71%, Li 24%", "motion": "stretches Sn–S"}, {"frequency_cm-1": 343, "symmetry": "Ag", "relative_intensity": null, "raman_active": true, "kinetic_energy": "S 94%", "motion": "stretches Sn–S"}, {"frequency_cm-1": 346, "symmetry": "B1u (∥ c)", "relative_intensity": 2, "raman_active": false, "kinetic_energy": "S 53%, Li 45%"}, {"frequency_cm-1": 352, "symmetry": "B3g", "relative_intensity": null, "raman_active": true, "kinetic_energy": "S 70%, Sn 24%", "motion": "stretches Sn–S antisymmetrically"}, {"frequency_cm-1": 354, "symmetry": "B3u (∥ a)", "relative_intensity": 72, "raman_active": false, "kinetic_energy": "S 51%, Li 40%"}, {"frequency_cm-1": 355, "symmetry": "B2u (∥ b)", "relative_intensity": 17, "raman_active": false, "kinetic_energy": "S 63%, Sn 21%, Li 16%", "motion": "stretches Sn–S antisymmetrically"}, {"frequency_cm-1": 357, "symmetry": "B1u (∥ c)", "relative_intensity": 43, "raman_active": false, "kinetic_energy": "S 60%, Li 23%, Sn 17%", "motion": "stretches Sn–S antisymmetrically"}, {"frequency_cm-1": 359, "symmetry": "B1g", "relative_intensity": null, "raman_active": true, "kinetic_energy": "S 71%, Sn 18%", "motion": "stretches Sn–S antisymmetrically"}, {"frequency_cm-1": 362, "symmetry": "B2g", "relative_intensity": null, "raman_active": true, "kinetic_energy": "S 68%, Sn 19%", "motion": "stretches Sn–S antisymmetrically"}, {"frequency_cm-1": 362, "symmetry": "Au", "relative_intensity": null, "raman_active": false, "kinetic_energy": "S 52%, Li 35%", "motion": "stretches Sn–S antisymmetrically"}, {"frequency_cm-1": 362, "symmetry": "Ag", "relative_intensity": null, "raman_active": true, "kinetic_energy": "S 81%, Sn 16%", "motion": "stretches Sn–S antisymmetrically"}, {"frequency_cm-1": 364, "symmetry": "B3g", "relative_intensity": null, "raman_active": true, "kinetic_energy": "Li 84%, S 16%"}, {"frequency_cm-1": 365, "symmetry": "B2u (∥ b)", "relative_intensity": 100, "raman_active": false, "kinetic_energy": "Li 77%, S 21%"}, {"frequency_cm-1": 367, "symmetry": "B1g", "relative_intensity": null, "raman_active": true, "kinetic_energy": "Li 79%, S 16%"}, {"frequency_cm-1": 367, "symmetry": "B3u (∥ a)", "relative_intensity": 11, "raman_active": false, "kinetic_energy": "S 48%, Li 34%, Sn 18%", "motion": "stretches Sn–S antisymmetrically"}, {"frequency_cm-1": 373, "symmetry": "Au", "relative_intensity": null, "raman_active": false, "kinetic_energy": "Li 63%, S 25%"}, {"frequency_cm-1": 380, "symmetry": "Ag", "relative_intensity": null, "raman_active": true, "kinetic_energy": "Li 83%"}, {"frequency_cm-1": 384, "symmetry": "B2g", "relative_intensity": null, "raman_active": true, "kinetic_energy": "Li 80%, S 16%"}, {"frequency_cm-1": 392, "symmetry": "B1u (∥ c)", "relative_intensity": 1, "raman_active": false, "kinetic_energy": "S 54%, Li 30%, Sn 16%", "motion": "stretches Sn–S antisymmetrically"}, {"frequency_cm-1": 399, "symmetry": "B3u (∥ a)", "relative_intensity": 7, "raman_active": false, "kinetic_energy": "Li 65%, S 30%"}, {"frequency_cm-1": 401, "symmetry": "B1g", "relative_intensity": null, "raman_active": true, "kinetic_energy": "Li 90%"}, {"frequency_cm-1": 404, "symmetry": "B3g", "relative_intensity": null, "raman_active": true, "kinetic_energy": "Li 91%"}, {"frequency_cm-1": 406, "symmetry": "Ag", "relative_intensity": null, "raman_active": true, "kinetic_energy": "Li 94%"}, {"frequency_cm-1": 410, "symmetry": "Au", "relative_intensity": null, "raman_active": false, "kinetic_energy": "Li 93%"}, {"frequency_cm-1": 416, "symmetry": "B1u (∥ c)", "relative_intensity": 4, "raman_active": false, "kinetic_energy": "Li 72%, S 26%"}, {"frequency_cm-1": 420, "symmetry": "B2u (∥ b)", "relative_intensity": 14, "raman_active": false, "kinetic_energy": "Li 94%"}, {"frequency_cm-1": 429, "symmetry": "B1u (∥ c)", "relative_intensity": 0, "raman_active": false, "kinetic_energy": "Li 91%"}, {"frequency_cm-1": 450, "symmetry": "B3u (∥ a)", "relative_intensity": 26, "raman_active": false, "kinetic_energy": "Li 91%"}, {"frequency_cm-1": 469, "symmetry": "B2g", "relative_intensity": null, "raman_active": true, "kinetic_energy": "Li 84%, S 16%"}]}, "structure": {"cell": {"a": 14.254, "b": 7.89, "c": 6.349}, "sites": [["Li", "4a", 0, 0, 0], ["Li", "4c", 0.0911, 0.25, 0.3732], ["Li", "8d", 0.1775, 0.5041, 0.822], ["Sn", "4c", 0.4084, 0.25, 0.8578], ["S", "4c", 0.0692, 0.25, 0.7648], ["S", "4c", 0.418, 0.25, 0.2342], ["S", "8d", 0.1603, 0.0003, 0.2135]], "relaxed_in": "r²SCAN", "starting_structure": "a calculated one from the Materials Project"}, "ground_state": {"method": "r²SCAN", "program": "dft", "energy_above_hull_meV_per_atom": 0, "magnetic_order": "none"}, "notes_on_the_results": {"notes": ["The Born charges, as means over directions and each element's atoms, are 1.08 for Li, 2.75 for Sn and −1.77 for S. A line's dipole needn't follow from the mean Born charges, since their principal values run from 0.73 to 1.41 for Li and from −2.35 to −1.32 for S.", "The remaining notes are on the crystal's structure and ground state.", "Learned potentials relaxed some other structures of this formula and put them higher, and DFT didn't calculate them, so one may still be lower."]}, "run_times": {"this_property": ["r²SCAN DFPT Γ-point phonons, permittivity and Born charges with their ground state (36 atoms, 24 k-points, further k-points of its own for the field's response): 3.3 min on 16 vCPUs (AMD EPYC)."]}}